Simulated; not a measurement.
{"series": "NH₃ through openings in monolayer h-BN", "what_changes": "the opening", "about": "These values are gathered from the members' own records, and the series may have further members that aren't given here. A pair of members is compared in the methods that have both. The methods disagree on it if two put it in opposite orders, each by more than any stated margin, and it's otherwise too close to tell if one is within that margin. Signs are counted likewise. A percentage is null where the mean size is within the margin. Agreement between methods doesn't show that they're right.", "quantities": [{"quantity": "the highest saddle on the lowest way through that was found, over the free gas and the empty sheet (negative where it's no barrier to a molecule that comes from the gas), in eV", "methods_and_checks": ["Plane-wave PAW DFT in VASP 6.6.1, on a neutral, free-standing sheet. r²SCAN+rVV10 (in TaS₂ and NbS₂, rev-vdW-DF2) relaxed the minima and paths, which the learned potential PET-MAD-S 1.6 proposed, and the other functionals are single points at its structures. Energies are static, with no zero-point terms. This kind missed four of its five marks against measurements, in r²SCAN+rVV10, one of them only for want of two rates. The barriers out of bilayer silica's cage for Ar, Kr and Xe are 1% under, 11% over and 22% over those that we infer from release temperatures on Ru (Zhong et al., Adv. Funct. Mater. 29, 1806583), so their rise from Ar to Xe is 57% too steep. Ten wells on graphene are 19% deeper in all than values scaled from graphite's, and neon's twice as deep. Three wells' heights are within 4%. Of twelve measured limits on rates through perfect sheets, ten are met, and for two we have no rate. We found no measured barrier for a known vacancy, boundary or hole, so those are unchecked. The search can miss a lower path or minimum. Eight random cases were searched again, harder and from another seed: seven gave the same within 2 meV, and one a top 16% higher. In cells 1.8 times as large, three cases on graphene and h-BN had tops and wells within 7%. The other functionals are at the main one's lattice constant, so part of their spread is strain. In graphene and h-BN, RPBE gains about 0.8 eV for each Å by which the sheet's bonds lengthen in all, which can be most of a low barrier, and rev-vdW-DF2 a third of that. On the chalcogenides that turns the relaxations' noise into up to 0.01 eV, or all of helium's well. "], "members": [{"member": "a four-atom hole (one N and its three neighbours) whose 6 rim atoms are replaced by O", "r²SCAN+rVV10": 0.91, "HSE06+D3(BJ)": 1.05, "rev-vdW-DF2": 1.04, "RPBE+D3(0)": 1.17}, {"member": "a six-atom hole (one ring) whose 6 rim atoms each carry one H", "note": "The gas bonds to the opening on its way, so it may stay there, and block it or react further, instead of passing. The search met a minimum in which the gas has bonded to the sheet, whole but with one of the sheet's H in place of one of its own, 0.38 eV under the free gas in r²SCAN+rVV10, which includes any change in the sheet's own form. At the top the sheet's bonds are 0.51 Å longer in all than when it is empty. By a fit across our cases, that alone lowers RPBE+D3(0)'s value by about 0.4 eV, as the sheet isn't at its own lattice constant, so the spread here isn't that of the fully relaxed methods.", "r²SCAN+rVV10": 1.2, "HSE06+D3(BJ)": 1.35, "rev-vdW-DF2": 1.14, "RPBE+D3(0)": 0.96}, {"member": "a triangular nine-atom hole (six B and three N) whose 9 rim atoms each carry one H", "note": "In r²SCAN+rVV10 the top lies under the free gas, so it's a barrier only to a molecule that has settled in a well. At the top the sheet's bonds are 0.08 Å longer in all than when it is empty. By a fit across our cases, that alone lowers RPBE+D3(0)'s value by about 0.1 eV, as the sheet isn't at its own lattice constant, so the spread here isn't that of the fully relaxed methods.", "r²SCAN+rVV10": -0.234, "HSE06+D3(BJ)": -0.184, "rev-vdW-DF2": -0.186, "RPBE+D3(0)": -0.24}, {"member": "a ten-atom hole (two fused rings) whose 8 rim atoms each carry one H", "note": "In r²SCAN+rVV10 the top lies under the free gas, so it's a barrier only to a molecule that has settled in a well. Another proposed path gave no reliable top, and could be lower. At the top the sheet's bonds are 0.34 Å longer in all than when it is empty. By a fit across our cases, that alone lowers RPBE+D3(0)'s value by about 0.3 eV, as the sheet isn't at its own lattice constant, so the spread here isn't that of the fully relaxed methods.", "r²SCAN+rVV10": -0.06, "HSE06+D3(BJ)": 0.051, "rev-vdW-DF2": -0.075, "RPBE+D3(0)": -0.22}, {"member": "a 13-atom hole (the three rings about one B) whose 9 rim atoms each carry one H", "note": "In r²SCAN+rVV10 the top lies under the free gas, so it's a barrier only to a molecule that has settled in a well.", "r²SCAN+rVV10": -0.285, "HSE06+D3(BJ)": -0.252, "rev-vdW-DF2": -0.247, "RPBE+D3(0)": -0.294}, {"member": "a 16-atom hole (four rings, fused as in pyrene) whose 10 rim atoms each carry one H", "note": "In r²SCAN+rVV10 the top lies under the free gas, so it's a barrier only to a molecule that has settled in a well.", "r²SCAN+rVV10": -0.3, "HSE06+D3(BJ)": -0.28, "rev-vdW-DF2": -0.27, "RPBE+D3(0)": -0.29}, {"member": "a triangular 16-atom hole (ten B and six N) whose 12 rim atoms are replaced by O", "note": "In r²SCAN+rVV10 the path's images show no hump of over 0.02 eV, so no saddle was climbed. At the sheet's middle they still lie 0.10 eV over the relaxed well, on the quicker settings, so a gas that has settled there may meet a barrier of about that size."}], "agreement": {"margin": 0.05, "all methods": {"on_each_member's_sign": {"agree": 5, "disagree": 1}, "on_each_pair's_order": {"agree": 11, "disagree": 1, "too_close_to_tell": 3}}, "HSE06+D3(BJ) against r²SCAN+rVV10": {"on_each_member's_sign": {"agree": 5, "disagree": 1}, "on_each_pair's_order": {"agree": 14, "disagree": 0, "too_close_to_tell": 1}, "mean_difference": 0.084, "mean_absolute_difference_as_percent_of_the_mean_size": 16.9, "mean_absolute_difference_in_changes_between_members_as_percent_of_their_mean_size": 9.2}, "rev-vdW-DF2 against r²SCAN+rVV10": {"on_each_member's_sign": {"agree": 6, "disagree": 0}, "on_each_pair's_order": {"agree": 14, "disagree": 0, "too_close_to_tell": 1}, "mean_difference": 0.0285, "mean_absolute_difference_as_percent_of_the_mean_size": 10.7, "mean_absolute_difference_in_changes_between_members_as_percent_of_their_mean_size": 10.2}, "RPBE+D3(0) against r²SCAN+rVV10": {"on_each_member's_sign": {"agree": 6, "disagree": 0}, "on_each_pair's_order": {"agree": 11, "disagree": 1, "too_close_to_tell": 3}, "mean_difference": -0.0242, "mean_absolute_difference_as_percent_of_the_mean_size": 22.9, "mean_absolute_difference_in_changes_between_members_as_percent_of_their_mean_size": 26.8}}}, {"quantity": "the lowest unbonded minimum that was found at the opening before any hump of the way through, from above, over the free gas and the empty sheet (negative where it binds), in eV", "methods_and_checks": ["Plane-wave PAW DFT in VASP 6.6.1, on a neutral, free-standing sheet. r²SCAN+rVV10 (in TaS₂ and NbS₂, rev-vdW-DF2) relaxed the minima and paths, which the learned potential PET-MAD-S 1.6 proposed, and the other functionals are single points at its structures. Energies are static, with no zero-point terms. This kind missed four of its five marks against measurements, in r²SCAN+rVV10, one of them only for want of two rates. The barriers out of bilayer silica's cage for Ar, Kr and Xe are 1% under, 11% over and 22% over those that we infer from release temperatures on Ru (Zhong et al., Adv. Funct. Mater. 29, 1806583), so their rise from Ar to Xe is 57% too steep. Ten wells on graphene are 19% deeper in all than values scaled from graphite's, and neon's twice as deep. Three wells' heights are within 4%. Of twelve measured limits on rates through perfect sheets, ten are met, and for two we have no rate. We found no measured barrier for a known vacancy, boundary or hole, so those are unchecked. The search can miss a lower path or minimum. Eight random cases were searched again, harder and from another seed: seven gave the same within 2 meV, and one a top 16% higher. In cells 1.8 times as large, three cases on graphene and h-BN had tops and wells within 7%. The other functionals are at the main one's lattice constant, so part of their spread is strain. In graphene and h-BN, RPBE gains about 0.8 eV for each Å by which the sheet's bonds lengthen in all, which can be most of a low barrier, and rev-vdW-DF2 a third of that. On the chalcogenides that turns the relaxations' noise into up to 0.01 eV, or all of helium's well. "], "members": [{"member": "a four-atom hole (one N and its three neighbours) whose 6 rim atoms are replaced by O", "r²SCAN+rVV10": -0.31, "HSE06+D3(BJ)": -0.25, "rev-vdW-DF2": -0.27, "RPBE+D3(0)": -0.28}, {"member": "a six-atom hole (one ring) whose 6 rim atoms each carry one H", "r²SCAN+rVV10": -0.244, "HSE06+D3(BJ)": -0.208, "rev-vdW-DF2": -0.216, "RPBE+D3(0)": -0.231}, {"member": "a triangular nine-atom hole (six B and three N) whose 9 rim atoms each carry one H", "r²SCAN+rVV10": -0.43, "HSE06+D3(BJ)": -0.44, "rev-vdW-DF2": -0.41, "RPBE+D3(0)": -0.42}, {"member": "a ten-atom hole (two fused rings) whose 8 rim atoms each carry one H", "r²SCAN+rVV10": -0.33, "HSE06+D3(BJ)": -0.29, "rev-vdW-DF2": -0.33, "RPBE+D3(0)": -0.38}, {"member": "a 13-atom hole (the three rings about one B) whose 9 rim atoms each carry one H", "r²SCAN+rVV10": -0.32, "HSE06+D3(BJ)": -0.31, "rev-vdW-DF2": -0.3, "RPBE+D3(0)": -0.32}, {"member": "a 16-atom hole (four rings, fused as in pyrene) whose 10 rim atoms each carry one H", "r²SCAN+rVV10": -0.33, "HSE06+D3(BJ)": -0.3, "rev-vdW-DF2": -0.31, "RPBE+D3(0)": -0.34}, {"member": "a triangular 16-atom hole (ten B and six N) whose 12 rim atoms are replaced by O", "r²SCAN+rVV10": -0.255, "HSE06+D3(BJ)": -0.207, "rev-vdW-DF2": -0.238, "RPBE+D3(0)": -0.251}], "agreement": {"margin": 0.02, "all methods": {"on_each_member's_sign": {"agree": 7, "disagree": 0}, "on_each_pair's_order": {"agree": 14, "disagree": 0, "too_close_to_tell": 7}}, "HSE06+D3(BJ) against r²SCAN+rVV10": {"on_each_member's_sign": {"agree": 7, "disagree": 0}, "on_each_pair's_order": {"agree": 14, "disagree": 0, "too_close_to_tell": 7}, "mean_difference": 0.0306, "mean_absolute_difference_as_percent_of_the_mean_size": 10.5, "mean_absolute_difference_in_changes_between_members_as_percent_of_their_mean_size": 40.7}, "rev-vdW-DF2 against r²SCAN+rVV10": {"on_each_member's_sign": {"agree": 7, "disagree": 0}, "on_each_pair's_order": {"agree": 14, "disagree": 0, "too_close_to_tell": 7}, "mean_difference": 0.0207, "mean_absolute_difference_as_percent_of_the_mean_size": 6.5, "mean_absolute_difference_in_changes_between_members_as_percent_of_their_mean_size": 19.5}, "RPBE+D3(0) against r²SCAN+rVV10": {"on_each_member's_sign": {"agree": 7, "disagree": 0}, "on_each_pair's_order": {"agree": 14, "disagree": 0, "too_close_to_tell": 7}, "mean_difference": -0.000429, "mean_absolute_difference_as_percent_of_the_mean_size": 5.3, "mean_absolute_difference_in_changes_between_members_as_percent_of_their_mean_size": 40.7}}}]}